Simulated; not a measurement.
{"formula": "AgIn3Bi2", "space_group": "Cmcm", "property": "plasma frequency and Fermi velocity", "method": {"name": "r²SCAN+rVV10", "program": "The DFT code and BoltzTraP2 26.3.1", "known_error": "In our tests on 28 metals, its plasma frequencies missed the measured ones by 13% in the median and were mostly too high, most of all in the magnets Fe and FeSn, at 1.7 and 2.6 times the measured."}, "notes": ["BoltzTraP2 interpolated the bands from 15219 irreducible k-points. The sums over the Fermi surface are at 300 K, without spin–orbit coupling. The plasma frequency is Drude's, unscreened. All electrons are taken to have one mean free path λ, which isn't calculated. Correlations that make electrons heavier are left out."], "structure": {"cell": {"a": 16.337, "b": 5.578, "c": 7.135}, "sites": [["Ag", "4c", 0, 0.2284, 0.25], ["In", "4c", 0, 0.7169, 0.25], ["In", "8g", 0.182, 0.492, 0.25], ["Bi", "8e", 0.1377, 0, 0]], "relaxed_in": "r²SCAN+rVV10", "starting_structure": "a calculated one from the Alexandria database"}, "values": {"plasma_frequency_eV": 5.12, "rms_fermi_velocity_1e5_m_per_s": 8.77, "resistivity_times_mean_free_path_1e-16_ohm_m2": 17.7, "lowest_plasma_frequency_eV": 4.24, "highest_plasma_frequency_eV": 6.33, "resistivity_times_mean_free_path_along_best_axis_1e-16_ohm_m2": 12.3, "resistivity_times_mean_free_path_along_worst_axis_1e-16_ohm_m2": 23.0}, "ground_state": {"method": "r²SCAN+rVV10", "program": "dft", "energy_above_hull_meV_per_atom": 132, "magnetic_order": "none"}, "notes_on_the_results": {"notes": ["The plasma frequency is 6.33 eV along c, 4.52 along b and 4.24 along a, with a root mean square of 5.12. On their own k-mesh, these sums have 0.35 states per eV and atom at the Fermi level.", "The resistivity times λ is 12.3 × 10⁻¹⁶ Ω m² along c, 22.6 along b and 23.0 along a, with a harmonic mean of 17.7."]}, "run_times": {"this_property": ["r²SCAN+rVV10 single point with band energies, 27 runs (12 atoms, 144 k-points): from 12 s (bands at 50 k-points) to 86 s (bands at 1,383 k-points) on 16 vCPUs, summing to 19 min.", "BoltzTraP2, band interpolation and Boltzmann transport, 5 runs (12 atoms, 6 bands): from 8 s (285 irreducible k-points) to 42 s (1,994 irreducible k-points) on 4 vCPUs (AMD EPYC), summing to 80 s.", "BoltzTraP2, band interpolation and Boltzmann transport, 2 runs (12 atoms, 6 bands): 1.7 min (5,630 irreducible k-points) and 13 min (15,219 irreducible k-points) on 32 vCPUs (AMD EPYC).", "Together these used 13 vCPU-hours."]}}